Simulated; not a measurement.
{"series": "F in place of O, in a stack of amorphous HfO₂ and amorphous SiO₂ between TiN(001) electrodes with 1.7 more O per nm², by its depth", "what_changes": "its depth", "about": "These values are gathered from the members' own records, and the series may have further members that aren't given here. A pair of members is compared in the methods that have both. The methods disagree on it if two put it in opposite orders, each by more than any stated margin, and it's otherwise too close to tell if one is within that margin. Signs are counted likewise. A percentage is null where the mean size is within the margin. Agreement between methods doesn't show that they're right.", "quantities": [{"quantity": "the formation energy at the electrode's Fermi level, with atoms from their elements, in eV"}, {"quantity": "the shift of the electron barrier at the nearer interface, in eV", "methods_and_checks": ["Plane-wave PAW DFT, with waves that fade out about a cutoff of 510 eV and end at 561, a shifted 2×2×1 k-mesh and 0.2 eV of Gaussian smearing, extrapolated to none. The meta-GGA r²SCAN relaxed all the atoms, and so did the screened hybrid HSE06 for a defect that was put over 3.5 Å into the oxide. The other values, with the meta-GGA LAK's and the GGA PBEsol's, are single points on r²SCAN's structures. Each functional's last run had a search for lower electronic states, and a free spin unless a note says otherwise. A hybrid gives the oxide the widest gap of these, and is the least suited to the metal. Against 10 measured barriers for electrons, in stacks with stoichiometric interfaces, HSE06 was 1.34 eV off on average (42% of their size), mostly too low. That failed our check, as it did no better between like cases than predicting no change. Against 8 measured barriers for electrons, in stacks with oxidised interfaces, HSE06 was 0.80 eV off on average (25% of their size), mostly too low. That failed our check, as it did no better between like cases than predicting no change. A defect's shift of the barrier had the measured sign in 9 of 9 cases in HSE06, as a median over sites, though 7 of those medians were under 0.1 eV. No formation energy or size of a shift was checked. The members also differ in their sites' own bonding. The cell is neutral, so any charge on the defect comes from the electrodes, whose Fermi level sets it. Every value is for this cell's 8.6 × 10¹³ defects per cm², with no correction to a lone defect. Inside the oxide that density favours smaller charges, lowers a positive defect's levels and raises a negative one's. No value has vibrations or temperature. The clean stack has fields of its own, which a charged defect feels: its bands fall towards the boundary between the oxides from both sides, by about 1.2 eV through the SiO₂. "], "members": [{"member": "2.1 Å from the electrode's outer plane at interface 1, where O181 had two Hf and one Ti", "HSE06": -0.17, "LAK": -0.17, "r²SCAN": -0.17, "PBEsol": -0.15}, {"member": "2.1 Å from the electrode's outer plane at interface 2, where O279 had one Si and one Ti", "HSE06": -0.28, "r²SCAN": -0.25, "PBEsol": -0.21}]}]}